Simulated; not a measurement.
{"formula": "Tb3Cu3Sb4", "space_group": "I-43d", "property": "electric field gradients and quadrupole couplings", "method": {"name": "r²SCAN", "program": "our DFT code", "known_error": "In our tests on 74 crystals, 83 quadrupole couplings of various elements lay typically 10% from the measured ones, and within 25% four times in five, though small ones can be far off."}, "notes": ["The gradients are for atoms at rest. Vzz is the tensor's principal value of largest size. A coupling is the size of eQVzz/h, for the isotope's tabulated quadrupole moment Q (Stone, IAEA, INDC(NDS)-0833, 2021).", "Spin–orbit coupling is left out, which can move the gradients at and beside Sb. In our tests it moved some heavy elements' by next to nothing, and Bi's in Bi₂Se₃ by over half.", "Any hyperfine field from the 4f moments of Tb is left out.", "The remaining notes are on the crystal's structure and ground state.", "Tb is calculated as trivalent, with its 4f electrons held in the core, so their moment and levels are left out. Its PAW file is pslibrary's, regenerated with an added f projector that was set by agreement with VASP.", "With spin–orbit coupling a gap in r²SCAN is usually too narrow, so it needn't be nearer the real one than the gap without.", "The ground state's values with spin–orbit coupling are our DFT code's without it, plus the changes that VASP finds in r²SCAN, since our DFT code can't add it with our PAW files that hold 4f electrons in the core."], "caution": "The crystal's structure or ground state is in some doubt; see the notes after the results.", "values": {"sites": {"Tb": {"Vzz_1e21_V_per_m2": null}, "Cu": {"Vzz_1e21_V_per_m2": 0.33, "asymmetry": 0.0, "Vzz_axis": "along ⟨100⟩", "isotope": "63Cu", "quadrupole_coupling_size_MHz": 1.75, "highest_NQR_line_MHz": 0.877}, "Sb": {"Vzz_1e21_V_per_m2": -16.9, "asymmetry": 0.0, "isotope": "121Sb", "quadrupole_coupling_size_MHz": 221, "highest_NQR_line_MHz": 66.4}}}, "structure": {"cell": {"a": 9.564}, "sites": [["Tb", "12a", 0.375, 0, 0.25], ["Cu", "12b", 0.875, 0, 0.25], ["Sb", "16c", 0.0787, 0.0787, 0.0787]], "relaxed_in": "r²SCAN", "starting_structure": "a calculated one from the Materials Project"}, "ground_state": {"method": "r²SCAN", "program": "our DFT code", "energy_above_hull_meV_per_atom": 0, "magnetic_order_without_4f_moments": "none"}, "notes_on_the_results": {"notes": ["In 10²¹ V/m², Vzz comes out as +6.82 (asymmetry 0.00) at Tb. That isn't given as a value, since the 4f electrons are frozen as a round shell, which leaves out their own gradient.", "Among the atoms of Cu, Vzz lies along 3 different directions.", "By Löwdin's projections, Cu's d orbitals hold 9.72 electrons, and dxy + dx²−y² − (dxz + dyz)/2 − dz² is +0.01, with z along the axis of Vzz. These counts move charge from anions to cations, so they compare only between sites with like neighbours, and to about 0.03 electron. A positive imbalance makes Vzz more positive, but uneven p orbitals, which aren't counted, often outweigh it.", "The remaining notes are on the crystal's structure and ground state.", "The ground state's band edges weren't searched for again with spin–orbit coupling, so its gap with that may be too wide.", "Without spin–orbit coupling, a narrow gap in r²SCAN of a compound of Sb, Te, Hg or Tl can be too wide as well as too narrow."]}, "run_times": {"this_property": ["Our DFT code, r²SCAN single point with electric field gradients (20 atoms, 5×5×5 k-mesh): 38 s on 4 vCPUs (AMD EPYC).", "Our DFT code, r²SCAN single point (20 atoms, 5×5×5 k-mesh): 46 s on 4 vCPUs (AMD EPYC).", "Together these used 5.6 vCPU-minutes."]}}